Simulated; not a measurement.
{"fragment": "MoO2Cl2", "formula": "MoO2Cl2", "face": "Mo(111)", "about": "Part of a network of reactions for the thermal atomic layer deposition of Mo on itself. The slab was cut from the crystal at rev-vdW-DF2's lattice (a = 3.149 Å), and is 9.7 Å thick, with its lowest 50% of atoms held. In rev-vdW-DF2 its surface energy is 8% above that of the lowest face that was tried, (110). In rev-vdW-DF2's tests of this slab with Cl, CO and an adatom, a finer k-mesh than the energies' moved an energy of adsorption by up to 0.03 eV (1.5%), a wider cell (where the site was the same) by 0.010 eV (0.6%), and more held layers by 0.06 eV (3.7%), where the percentages are of those energies' mean size.", "method": "Plane-wave PAW DFT. rev-vdW-DF2 made the structures and vibrations, from starts that learned potentials proposed, and r²SCAN+rVV10, optB88-vdW and RPBE are single points on those structures. optB88-vdW is close kin to rev-vdW-DF2, so their agreement shows little, and RPBE has no dispersion, so it binds large fragments too weakly. A star marks what is adsorbed. Each fragment is alone in its cell on a clean face, where a film that grows is crowded and rough. Energies are electronic, with no zero-point energy unless they say so. The slab is Mo84, with its lowest 42 atoms held, in a cell of 1.20 nm² by 25 Å, with a dipole correction. Its k-mesh is 2×2 shifted for structures and 3×3 shifted for energies, which are extrapolated from a Gaussian smearing of 0.2 eV. Each energy had a search for lower electronic states. rev-vdW-DF2's also tested for a magnet, and the other methods have spin only where it found one. Free molecules and solids were relaxed in rev-vdW-DF2 too, in cells and meshes of their own, and each method has one cutoff for them and the slab. Atoms count as bonded within 1.22 times the sum of their covalent radii plus 0.1 Å, and hollows of different stacking aren't told apart. Wavenumbers are with the slab held still, so by the reduced mass the stretch of a bond to one of its atoms is too low, by up to about half where that atom is much the lighter.", "search": "The learned potential PET-MAD relaxed 112 starts, which were made by bringing the free molecule down onto the face, and as that could put its centre on the slab, 72 more that were docked. It then tried 96 changes to the lowest. Another learned potential relaxed 144 more starts. DFT relaxed 6 of the proposed structures.", "known_errors": ["Against 9 binding energies of H, O and small molecules on Ru, Rh and Ir, derived from measurements, the mean absolute error was 0.33 eV (29% of the mean size) in rev-vdW-DF2, 0.49 (43%) in r²SCAN+rVV10, 0.33 (29%) in optB88-vdW and 0.29 (25%) in RPBE. In rev-vdW-DF2, all of them were too strong. RPBE's error is mostly that of NH₃ and two alkanes, which it binds too weakly or not at all. In rev-vdW-DF2, 7 differences between them of over 0.2 eV (0.61 on average) were 25% off, and 100% had the right sign. So rev-vdW-DF2 missed our pass mark (0.2 eV and 25%, with differences under 50% off and 85% right in sign). Trends between faces are barely tested. No measured case had a halogen, a precursor or a large ligand, or was on Mo or a compound.", "In all 26 whole reactions that were checked against tabulated enthalpies (of metal halides, carbonyls and RuO₄), all four methods put the way from the gaseous precursor to the film too far uphill, by a mean 1.6 to 1.9 eV a molecule (47% to 57% of the mean size). Their spread doesn't show this error, and how it's shared among the steps is unknown.", "A random 75 early fragments were searched again, about three times as hard and from another seed. In rev-vdW-DF2 that found a state over 0.1 eV lower (3% of a mean formation energy) in 6 of them, by at most 0.8 eV. The larger ones among them had had about 50 to 65 starts on PET-MAD, where later ones have 112."], "first_starts_that_became_something_else_on_PET-MAD": {"MoO2Cl* + Cl*": 78, "MoO2* + 2 Cl*": 22}, "adsorption_energy_eV": {"reaction": "MoO2Cl2(g) → MoO2Cl2*", "rev-vdW-DF2": -6.17, "r²SCAN+rVV10": -6.83, "optB88-vdW": -6.05, "RPBE": -4.25, "range": "2.58 eV, 44% of their mean size (0.78 eV without RPBE)", "signs": "agree"}, "formation_energy_eV": {"reaction": "Mo(solid) + 2 HCl(g) + 2 H2O(g) → MoO2Cl2* + 3 H2(g)", "rev-vdW-DF2": -6.67, "r²SCAN+rVV10": -7.15, "optB88-vdW": -6.89, "RPBE": -5.0, "range": "2.15 eV, 33% of their mean size (0.48 eV without RPBE)", "signs": "agree"}, "desorption": {"about": "Whole, by detailed balance with an ideal gas, assuming that every collision sticks with no barrier, on 15 sites a nm². It may react sooner. The adsorbate's atoms vibrate harmonically on a rigid slab, with imaginary modes and those under 50 cm⁻¹ raised to that, which understates the entropy of what is loosely bound.", "°C": [200, 300, 400], "rev-vdW-DF2_zero_point_change_on_adsorbing_eV": 0.01, "free_energy_of_adsorption_at_10_Pa_eV": {"rev-vdW-DF2": [-4.71, -4.41, -4.12], "r²SCAN+rVV10": [-5.37, -5.07, -4.78], "optB88-vdW": [-4.59, -4.3, -4.01], "RPBE": [-2.79, -2.5, -2.21]}, "log10_rate_constant_per_s": {"rev-vdW-DF2": [-46.4, -35.1, -27.2], "r²SCAN+rVV10": [-53.4, -40.9, -32.1], "optB88-vdW": [-45.2, -34.1, -26.3], "RPBE": [-26.0, -18.3, -12.9], "range": [27.4, 22.6, 19.2], "range_without_RPBE": [8.2, 6.8, 5.8]}}, "in_rev-vdW-DF2": {"bonded": "Mo to 7 Mo; Cl to 2 Mo (×2); O to 2 Mo; O to 1 Mo", "bonds_to_the_slab_Å": {"Mo1–Mo(s)": [2.62, 2.75, 2.86, 3.0, 3.02, 3.04, 3.31], "Cl2–Mo(s)": [2.52, 2.57], "Cl3–Mo(s)": [2.58, 2.6], "O4–Mo(s)": [2.0, 2.14], "O5–Mo(s)": [1.86]}, "own_bonds_Å": {"Mo1–Cl2": 2.56, "Mo1–Cl3": 2.56, "Mo1–O4": 2.01, "Mo1–O5": 1.98}, "bader_charge_e": -2.15, "bader_charges_e": {"Mo1": 1.07, "Cl2": -0.59, "Cl3": -0.62, "O4": -1.06, "O5": -0.96}, "work_function_eV": {"clean": 4.27, "with_it": 4.56}, "d_band_centre_of_the_bonded_atoms_when_clean_eV": -0.17, "largest_move_of_a_slab_atom_Å": 0.26, "wavenumbers_cm-1": "92 109 124 153 168 172 191 226 241 270 296 417 460 514 633", "poses_and_their_eV_above_it_on_the_structures_mesh": [["Mo to 7 Mo; Cl to 2 Mo (×2); O to 2 Mo; O to 1 Mo", 0.0], ["Mo to 7 Mo; Cl to 2 Mo; Cl to 1 Mo; O to 1 Mo; O to 2 Mo", 0.01], ["Mo to 7 Mo; Cl to 2 Mo (×2); O to 1 Mo (×2)", 0.04], ["Mo to 7 Mo; Cl to 1 Mo (×2); O to 2 Mo (×2)", 0.07]], "structure_Å": "Mo1 0.00 0.00 1.12; Cl2 2.21 1.12 1.79; Cl3 1.22 -2.13 1.85; O4 -1.91 -0.61 1.24; O5 -0.70 1.69 1.87; Mo(s) 0.01 -0.17 -1.50; Mo(s) 1.69 1.77 -0.64; Mo(s) -2.50 0.31 -0.59; Mo(s) 0.84 -2.66 -0.65; Mo(s) -0.92 2.41 0.17; Mo(s) 2.58 -0.73 0.12; Mo(s) -1.72 -2.22 0.07"}, "doubts": ["Some of these results are doubtful; see the notes after them."], "notes_on_the_results": {"doubts": ["In DFT 2 of its 6 starts didn't stay whole, and the lowest of those became MoO2Cl* + Cl*, so this minimum may be a high and short-lived one, whose energy is no guide to how strongly the face binds it."]}, "run_times": ["a search for a fragment's poses with the learned potential PET-MAD (89 atoms): 990 s on 16 vCPUs (AMD EPYC).", "relaxations with a learned potential, and not DFT (89 atoms): 28 s on one shared H100.", "rev-vdW-DF2 relaxation of a slab, 7 runs (84 to 89 atoms): 71 to 524 s each on 16 vCPUs (AMD EPYC, Intel Xeon).", "rev-vdW-DF2 single point on a slab, with a search for lower electronic states, 4 runs (84 to 89 atoms): 55 to 929 s each on 16 vCPUs (AMD EPYC, Intel Xeon).", "r²SCAN+rVV10 single point on a slab, with a search for lower electronic states, 2 runs (84 to 89 atoms): 183 to 217 s each on 16 vCPUs (AMD EPYC).", "optB88-vdW single point on a slab, with a search for lower electronic states, 2 runs (84 to 89 atoms): 73 to 81 s each on 16 vCPUs (AMD EPYC, Intel Xeon).", "RPBE single point on a slab, with a search for lower electronic states, 2 runs (84 to 89 atoms): 117 to 168 s each on 16 vCPUs (Intel Xeon).", "rev-vdW-DF2 force constants of an adsorbate by finite differences in the DFT code (89 atoms): 963 s on 16 vCPUs (Intel Xeon)."]}